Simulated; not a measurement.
{"formula": "Co3Ga", "space_group": "P6_3/mmc", "property": "Bader charges", "method": {"name": "r²SCAN, with Bader's analysis of the density", "program": "our DFT code", "known_error": "In our tests on over 100 crystals, our DFT code's and VASP's mean charges of an element differed by 0.01 e in the median, and by about 0.3 e at most, in perchlorates, where our DFT code's match a calculation with all the electrons."}, "notes": ["A Bader charge is not an oxidation state: in a salt it's usually smaller, and in an alloy it also counts how the atoms share the space.", "Our own script averages the atoms' charges, and gives any maximum of the density on a bond between two like atoms of a non-metal or metalloid to those atoms.", "Electrons between the atoms, as in an electride, count as an atom's unless the density has a maximum there.", "The remaining notes are on the crystal's structure and ground state.", "r²SCAN puts the magnetic metals Cr, Fe and Co too low in energy beside many of their compounds, so one that has been made can seem unstable, most of all where that element is among its competing phases.", "r²SCAN can give a metal moments that are too large, or that the real one lacks, and can choose the wrong order."], "caution": "The crystal's structure or ground state is in some doubt; see the notes after the results.", "values": {"mean_charges_e": {"Co": -0.04, "Ga": 0.13}, "mean_basin_volumes_Å3": {"Co": 11.2, "Ga": 11.9}}, "structure": {"cell": {"a": 5.035, "c": 4.147}, "sites": [["Co", "6h", 0.8343, 0.6686, 0.25], ["Ga", "2c", "1/3", "2/3", 0.25]], "relaxed_in": "r²SCAN", "starting_structure": "a calculated one from the Materials Project"}, "ground_state": {"method": "r²SCAN", "program": "our DFT code", "energy_above_hull_meV_per_atom": 82, "magnetic_order": "ferromagnetic"}, "notes_on_the_results": {"notes": ["The remaining notes are on the crystal's structure and ground state.", "The search of magnetic orders also led to another form, with space group Cmcm and 11.41 Å³ per atom, which is 3 meV per atom lower.", "Another structure of this formula, one built by analogy with a form of Fe₃Ga, in space group Fm-3m, lies 71 meV per atom below the crystal."]}, "run_times": {"this_property": ["Our DFT code, r²SCAN single point with Bader charges (8 atoms, 1,200 k-points, spin-polarised): 68 s on 4 vCPUs (AMD EPYC)."]}}